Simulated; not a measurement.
{"formula": "C4H12N6", "space_group": "P2_1/c", "property": "electric field gradients and quadrupole couplings", "method": {"name": "r²SCAN+rVV10", "program": "dft", "known_error": "In our tests on 74 crystals, 83 quadrupole couplings of various elements lay typically 10% from the measured ones, and within 25% four times in five, though small ones can be far off."}, "notes": ["The gradients are for atoms at rest. Vzz is the tensor's principal value of largest size. A coupling is the size of eQVzz/h, for the isotope's tabulated quadrupole moment Q (Stone, IAEA, INDC(NDS)-0833, 2021). A site's number counts its element's sites in the structure's order.", "Our tests had no ²H, and no ¹⁴N in a molecule. Where water or a CH₃, NH₃ or NH₄ group turns, a measured coupling is an average, and can be far smaller.", "The remaining notes are on the crystal's structure and ground state.", "In a crystal of molecules, the gap in r²SCAN+rVV10 was typically 35 to 45% narrower than by G₀W₀ in our tests."], "caution": "Some of these results are doubtful; see the notes after them.", "values": {"sites": {"C1": {"Vzz_1e21_V_per_m2": -2.11, "asymmetry": 0.85}, "C2": {"Vzz_1e21_V_per_m2": -2.4, "asymmetry": 0.84}, "H1": {"Vzz_1e21_V_per_m2": 3.0, "asymmetry": 0.18, "isotope": "2H", "quadrupole_coupling_size_MHz": 0.207, "highest_NQR_line_MHz": 0.165}, "H2": {"Vzz_1e21_V_per_m2": 2.9, "asymmetry": 0.2, "isotope": "2H", "quadrupole_coupling_size_MHz": 0.2, "highest_NQR_line_MHz": 0.16}, "H3": {"Vzz_1e21_V_per_m2": 2.52, "asymmetry": 0.04, "isotope": "2H", "quadrupole_coupling_size_MHz": 0.174, "highest_NQR_line_MHz": 0.132}, "H4": {"Vzz_1e21_V_per_m2": 2.56, "asymmetry": 0.05, "isotope": "2H", "quadrupole_coupling_size_MHz": 0.177, "highest_NQR_line_MHz": 0.135}, "H5": {"Vzz_1e21_V_per_m2": 2.67, "asymmetry": 0.05, "isotope": "2H", "quadrupole_coupling_size_MHz": 0.184, "highest_NQR_line_MHz": 0.14}, "H6": {"Vzz_1e21_V_per_m2": 2.48, "asymmetry": 0.06, "isotope": "2H", "quadrupole_coupling_size_MHz": 0.172, "highest_NQR_line_MHz": 0.131}, "N1": {"Vzz_1e21_V_per_m2": -11.7, "asymmetry": 0.53, "Vzz_axis": "at 63° to the line to its nearest atom, an H", "isotope": "14N", "quadrupole_coupling_size_MHz": 5.77, "highest_NQR_line_MHz": 5.09}, "N2": {"Vzz_1e21_V_per_m2": -10.7, "asymmetry": 0.5, "Vzz_axis": "at 65° to its shortest bond (to C)", "isotope": "14N", "quadrupole_coupling_size_MHz": 5.28, "highest_NQR_line_MHz": 4.63}, "N3": {"Vzz_1e21_V_per_m2": -12.1, "asymmetry": 0.59, "Vzz_axis": "at 62° to the line to its nearest atom, an H", "isotope": "14N", "quadrupole_coupling_size_MHz": 5.98, "highest_NQR_line_MHz": 5.36}}}, "structure": {"cell": {"a": 6.168, "b": 4.774, "c": 12.529, "beta": 117.71}, "sites": [["C", "4e", 0.2096, 0.1873, 0.4611], ["C", "4e", 0.2821, 0.5971, 0.1326], ["H", "4e", -0.0002, 0.0398, 0.1041], ["H", "4e", 0.1523, 0.5687, 0.2561], ["H", "4e", 0.2603, 0.009, 0.4215], ["H", "4e", 0.3348, 0.769, 0.0903], ["H", "4e", 0.3745, 0.1925, 0.0184], ["H", "4e", 0.4459, 0.0264, 0.688], ["N", "4e", 0.0412, 0.1386, 0.8632], ["N", "4e", 0.1058, 0.0874, 0.5384], ["N", "4e", 0.1868, 0.7193, 0.2074]], "relaxed_in": "r²SCAN+rVV10", "starting_structure": "a measured one from the Crystallography Open Database"}, "ground_state": {"method": "r²SCAN+rVV10", "program": "dft", "energy_above_hull_meV_per_atom": 281, "magnetic_order": "none"}, "notes_on_the_results": {"notes": ["By Löwdin's projections, N1's p orbital along the axis of Vzz holds 1.72 electrons, and the two across it 1.13 each on average; N2's p orbital along the axis of Vzz holds 1.63 electrons, and the two across it 1.09 each on average; N3's p orbital along the axis of Vzz holds 1.74 electrons, and the two across it 1.12 each on average. These counts move charge from anions to cations, so they compare only between sites with like neighbours, and to about 0.03 electron. In our tests such counts followed large changes of a gradient, but not always those of about 10%.", "Where the asymmetry is near 1, Vzz's sign and axis say little.", "The remaining notes are on the crystal's structure and ground state.", "Its volume ends 6% smaller than in the measured structure from which it began. The calculation leaves out thermal and zero-point expansion."]}, "run_times": {"this_property": ["r²SCAN+rVV10 single point with electric field gradients (44 atoms, 120 k-points): 11 s on 16 vCPUs (AMD EPYC).", "r²SCAN+rVV10 single point (44 atoms, 120 k-points): 13 s on 16 vCPUs (AMD EPYC).", "Together these used 6.4 vCPU-minutes."]}}